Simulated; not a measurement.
{"material": "amorphous SiO₂/largely crystalline HfO₂ with an oxide layer of 75% Al and 25% Ca", "family": "dipole layers between amorphous silica and largely crystalline hafnia", "design": {"dopant": "Ca", "codopant": "Al", "share": 75}, "added_cations_1e14_per_cm2": {"Al": 5.44, "Ca": 1.81}, "method": "Learned potentials made this structure. NEP89 quenched the two films, and PET-MAD relaxed them, and then, with every mass set to 25 u, melted the middle of the stack at 5000 K, held it at 3200 K for 4.5 ps, cooled it to 1400 K in 9 ps and then to 100 K, and relaxed it. r²SCAN in our DFT code at 500 eV (PAW, Γ point, dipole correction) then relaxed it for up to 12 steps, towards 0.12 eV/Å. Atoms tagged 0 stayed where the potentials put them, and those tagged 2 moved as one body. The undoped stacks' and crystalline oxides' values were calculated beforehand in our DFT code, with the same PAW files. A threshold shift is the vacuum step of a blank, which is the same stack with a layer of HfO₂, less this stack's.", "check_against_measurements": {"summary": "This method missed its check against measured shifts twice. At first, against the stack with no layer, only three of La, Al, Y, Mg and Sc had the right sign, where four were asked. The blank was brought in after that, and Ti, Ta, Sr and three lanthanides were tried, the last with Y standing in for them in the melt. Differences between layers were then 0.32 V off (root mean square), where 0.25 was allowed and predicting no change gives 0.44. Against the blank, ten of the 11 shifts were too negative, and two of the three measured as positive weren't reproduced. The most negative shift was about twice the largest reported for it, and for the four new elements with negative measured shifts, differences were no better than predicting none. So the check supports a large change's direction, and not its size. Most measured doses are unknown, and two values are inferred from abstracts. The other elements, and the gap, thickness and energy, are unchecked.", "properties": {"threshold shift": {"bar": "missed, with differences between layers 0.32 V off, where 0.25 was allowed and predicting no change gives 0.44, and two of three measured positive shifts not reproduced", "least_change_taken_as_resolved": "0.75 V"}}}, "limits": "There is no silicon channel, gate metal or fixed charge, and the layer was put at the interface by hand. The potentials have no explicit long-range electrostatics. PET-MAD's energies favour large dipoles more than r²SCAN's do, so it probably exaggerates differences between layers. The slab's free faces can set its gap. The melt's height is fixed by an assumed volume for each oxide, which the added thickness mostly repeats.", "zero_of_the_shifts": "The blank only adds HfO₂ to HfO₂, which should shift nothing, yet its vacuum step lies 0.26 ± 0.05 V from that of the stack with no layer, for an unknown cause. So the zero of these shifts is unsure by about that much, and those from the blank were mostly more negative than the measured ones. This layer's mean shift is negative from the blank and positive from the stack with no layer, so the calculation doesn't show which way it moves a threshold.", "cells": 126, "threshold_shift_V": {"mean": -0.211, "standard_error": 0.076}, "added_thickness_angstrom": {"mean": 1.964, "standard_error": 0.024}, "slab_gap_r2SCAN_plus_HSE06_opening_eV": {"mean": 5.014, "standard_error": 0.043}, "energy_per_cation_from_crystalline_oxide_eV": {"mean": 0.08, "standard_error": 0.029}, "single_cells_shifts_V": [0.09, -0.76, 0.48, -1.63, -2.0, -0.09, 0.43, -1.4, 0.59, -0.72, 0.21, -0.51, -0.92, -0.38, 0.64, -0.64, -0.27, -1.96, -0.45, 0.18, -0.71, -0.21, 0.04, -0.22, 1.78, -0.34, 0.13, -0.95, 0.66, 0.09, -1.73, -2.2, -0.35, 1.95, -0.58, -0.66, -0.92, -0.87, -0.11, -0.57, -0.83, 1.07, -1.38, 0.19, -0.96, -0.34, -0.55, 1.01, -0.31, 0.75, -0.25, -0.42, -1.08, -0.04, 0.3, 0.47, -0.08, 0.39, 0.59, -0.78, 0.56, -0.42, -0.07, -0.52, -0.12, 0.02, 2.38, -1.3, -1.16, -1.18, 0.14, 0.98, 0.65, -1.44, -0.0, -0.43, 1.03, -1.78, -1.75, -0.74, -0.94, -1.05, 0.93, -1.31, -0.53, 0.6, 0.66, 0.75, 0.33, 0.42, -0.21, 0.07, 0.41, -1.36, -0.52, 1.35, 1.15, -1.11, -1.18, 0.17, 1.07, 0.52, 0.33, -0.75, 0.41, -0.05, -0.57, -1.17, -0.32, -1.23, -0.44, -0.18, 0.01, 0.32, -0.94, -0.33, 1.23, -1.05, 0.13, 1.63, 0.3, 0.23, -1.13, -0.07, -0.73, -0.17], "report": "Means over 126 cells, each ± its standard error. Learned potentials melted, quenched and relaxed them, and r²SCAN relaxed their middles further.\nLeft out: 1 because the gap was under 0.2 eV; 1 because an atom of the melt reached an outer face.\nThreshold shift from the blank: −0.21 ± 0.08 V. Single cells scatter by 0.86 V, with quartiles of −0.77, −0.21 and +0.33 V.\nThat is a dipole of −0.08 ± 0.03 D for each added cation, counted positive where the hafnia's side is positive.\nFrom the stack with no layer, the shift would be +0.06 ± 0.08 V. The check against measurements didn't settle which zero is better. The two zeros give opposite signs here.\nFormal ionic charges on the same atoms, with no electronic screening, would give −0.65 ± 0.25 V from the blank.\nIn 4 of the cells, HSE06 at fixed atoms moves the shift by +0.00 ± 0.01 V. That isn't included.\nMeasured with Al alone, in other stacks: +40 mV for each 10¹⁴/cm² (Suarez-Segovia et al., IEEE Electron Device Letters), and +0.12 V for 0.56 nm of its oxide (Zheng et al., IEEE Transactions on Electron Devices, 2022).\nNo measured shift was compared for Ca.\nAl: effective coordination number 4.1, with Al–O bonds of 1.79 Å. Of its oxygens, 42% also bind Si and 56% Hf. Its depths have a standard deviation of 1.8 Å.\nCa: effective coordination number 4.8, with Ca–O bonds of 2.36 Å. Of its oxygens, 49% also bind Si and 55% Hf. Its depths have a standard deviation of 1.9 Å.\nAgainst the stack with no layer, Si–O–Si bridges change by −2.1 ± 0.2 a cell, and oxygens on just one Si by +4.4 ± 0.4. Against the blank, whose HfO₂ itself opens about two bridges, they change by −0.1 ± 0.2 and +0.3 ± 0.4.\nThickness added to the stack with no layer: +1.96 ± 0.02 Å. The melt was held 1.96 Å taller, by an assumed 27.0 Å³ for each added cation with its oxygen, so this thickness mostly repeats an input.\nGap of the whole slab: 5.01 ± 0.04 eV, against 5.09 in the blank. It is r²SCAN's mean of 3.95 eV, plus the 1.07 eV that HSE06 adds in 4 of the cells.\nIn r²SCAN the highest filled state lies 95% on O, with 30% in the two unmelted outer layers. In r²SCAN the lowest empty state lies 51% on Hf, 44% on O, with 66% in the two unmelted outer layers. A state's shares are as our DFT code divides it among the atoms, and another division would give other shares.\nEnergy to take in a cation from Al₂O₃ (space group 167, relaxed in r²SCAN in VASP) and CaO (space group 225, relaxed in r²SCAN in VASP): +0.08 ± 0.03 eV. It includes what the fast quench leaves in the glass.\nr²SCAN's root mean square force on the melted atoms was 0.18 eV/Å before it relaxed them. The largest force left in a cell has a median of 0.09 eV/Å, and is at most 4.53.", "run_times": ["melt and quench of 2 cells with the learned potential PET-MAD, 64 runs (163 atoms): 1,989 to 5,285 s each on 4 vCPUs (AMD EPYC, Intel Xeon).", "r²SCAN relaxation in our DFT code, 127 runs (163 atoms): 100 to 832 s each on 16 vCPUs (AMD EPYC, Intel Xeon).", "HSE06 single point in our DFT code, 4 runs (163 atoms): 403 to 799 s each on 16 vCPUs (AMD EPYC, Intel Xeon)."]}